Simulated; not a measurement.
{"formula": "CuGaS2", "space_group": "Pmn2_1", "property": "Seebeck coefficient against doping and temperature", "of": {"carriers": "holes"}, "method": {"name": "Boltzmann equation at a constant relaxation time, on HSE06's bands with spin–orbit coupling, as our own script fitted them to its levels and r²SCAN's", "program": "The DFT code and BoltzTraP2 26.3.1", "known_error": "In our tests on five undoped semimetals at 300 K, it had the wrong sign in two, and missed the measured coefficients by 8 to 79 μV/K, while it gave another, Fe₂VAl, a false gap of about 1 eV. In later tests with the DFT code on ScAs and WSi₂, whose bands overlap by over 1 eV, it had the right signs, and missed their small coefficients by up to 7 μV/K. In our tests on 16 doped crystals with gaps under 1 eV in r²SCAN, it missed 66 measured coefficients by 20 μV/K in the median, and nine in ten by under 70."}, "notes": ["BoltzTraP2 interpolated the bands from 209 k-points that symmetry leaves distinct, and misses further points near the edges by about 1 meV.", "Each mass is that of one parabolic band with as many holes and the same conductivity or Seebeck coefficient. Those are of the holes alone, and count the undoped crystal's own among them.", "While one sign of carrier conducts, the coefficient depends on how the relaxation time changes with energy, and not on its length. The second set of values has scattering in proportion to the density of states, which in doped crystals missed measurements by more, nearly always falling short, and sometimes had the wrong sign.", "The highest power factor is sought among the dopings of 10¹⁷ to 10²¹ per cm³ that give the coefficient the carriers' own sign, and leave the Fermi level within 0.5 eV of the gap.", "Doping only moves the Fermi level in the static crystal's bands, which is crude at 10²¹ per cm³. Phonon drag and polarons are left out, and whether the crystal can be so doped or so heated isn't calculated.", "The remaining notes are on the crystal's structure and ground state.", "r²SCAN puts Cu's and Ag's filled d levels too high, so such a compound's gap is typically 0.6 to 1.1 eV too narrow, and can close."], "caution": "Some of these results are doubtful; see the notes after them.", "values": {"net_doping_per_cm3": [1e+18, 1e+19, 1e+20, 1e+21], "seebeck_coefficient_microvolt_per_K": {"300 K": [510, 314, 135, 20], "600 K": [586, 390, 196, 40], "900 K": [291, 424, 233, 61]}, "seebeck_coefficient_with_scattering_by_density_of_states_microvolt_per_K": {"300 K": [456, 263, 106, 11], "600 K": [526, 355, 170, 22], "900 K": [-313, 342, 206, 36]}, "seebeck_coefficient_by_axis_microvolt_per_K": {"a": {"300 K": [512, 316, 136, 19], "600 K": [588, 392, 197, 39], "900 K": [419, 427, 233, 58]}, "b": {"300 K": [469, 272, 87, 1], "600 K": [514, 336, 142, 14], "900 K": [-391, 308, 179, 68]}, "c": {"300 K": [510, 314, 135, 22], "600 K": [587, 392, 199, 45], "900 K": [186, 425, 238, 69]}}, "conductivity_over_relaxation_time_1e18_per_ohm_m_s": {"300 K": [0.044, 0.44, 4.3, 32], "600 K": [0.042, 0.42, 4.1, 32], "900 K": [0.062, 0.4, 3.9, 30]}, "conductivity_over_relaxation_time_by_axis_1e18_per_ohm_m_s": {"a": {"300 K": [0.098, 0.98, 9.9, 74], "600 K": [0.096, 0.96, 9.4, 72], "900 K": [0.12, 0.91, 8.9, 69]}, "b": {"300 K": [0.0051, 0.05, 0.37, 0.77], "600 K": [0.0034, 0.033, 0.27, 0.78], "900 K": [0.016, 0.025, 0.21, 0.83]}, "c": {"300 K": [0.028, 0.28, 2.8, 22], "600 K": [0.027, 0.27, 2.7, 22], "900 K": [0.046, 0.26, 2.6, 21]}}, "undoped_seebeck_coefficient_microvolt_per_K": {"600 K": -308, "900 K": -199}, "undoped_seebeck_coefficient_with_scattering_by_density_of_states_microvolt_per_K": {"600 K": -606, "900 K": -406}, "undoped_seebeck_coefficient_by_axis_microvolt_per_K": {"a": {"600 K": -79, "900 K": -35}, "b": {"600 K": -654, "900 K": -472}, "c": {"600 K": -426, "900 K": -281}}, "undoped_conductivity_over_relaxation_time_1e18_per_ohm_m_s": {"600 K": 0.0035, "900 K": 0.063}, "undoped_conductivity_over_relaxation_time_by_axis_1e18_per_ohm_m_s": {"a": {"600 K": 0.005, "900 K": 0.092}, "b": {"600 K": 0.0022, "900 K": 0.038}, "c": {"600 K": 0.0033, "900 K": 0.057}}, "undoped_carriers_of_each_sign_per_cm3": {"600 K": 2e+16, "900 K": 4e+17}, "fermi_level_below_the_valence_band_top_eV": {"300 K": [-0.09, -0.02, 0.06, 0.34], "600 K": [-0.23, -0.11, 0.03, 0.34], "900 K": [-0.38, -0.21, -0.01, 0.33]}, "conductivity_mass_in_electron_masses": {"300 K": [0.64, 0.64, 0.65, 0.87], "600 K": [0.67, 0.67, 0.68, 0.89], "900 K": [0.71, 0.71, 0.73, 0.93]}, "seebeck_mass_in_electron_masses": {"300 K": [1.1, 1.1, 1.1, 0.65], "600 K": [1.0, 1.0, 1.0, 0.67], "900 K": [0.94, 0.94, 0.91, 0.69]}, "highest_power_factor_over_relaxation_time_1e10_W_per_m_K2_s": {"300 K": 7.9, "600 K": 16, "900 K": 23}, "doping_at_that_power_factor_per_cm3": {"300 K": 9e+19, "600 K": 1e+20, "900 K": 2e+20}, "seebeck_coefficient_at_that_power_factor_microvolt_per_K": {"300 K": 143, "600 K": 165, "900 K": 173}, "gap_of_these_bands_eV": 0.73}, "structure": {"cell": {"a": 3.779, "b": 7.498, "c": 5.306}, "sites": [["Cu", "2a", 0, 0.1221, 0], ["Ga", "2a", 0, 0.6395, 0.0328], ["S", "2a", 0, 0.3724, 0.2639], ["S", "2a", 0, 0.8817, 0.2641]], "relaxed_in": "r²SCAN", "starting_structure": "a calculated one from the Alexandria database"}, "ground_state": {"method": "r²SCAN", "program": "dft", "energy_above_hull_meV_per_atom": 82, "magnetic_order": "none"}, "notes_on_the_results": {"notes": ["The bands are r²SCAN's, corrected by a fit to HSE06's own levels at 50 k-points. Near the edges the fit misses a point that is left out of it by about 2 meV, on average.", "The bands have a gap of 0.73 eV, against next to no gap or overlap in r²SCAN with spin–orbit coupling.", "Within 0.3 eV of their top, the valence bands have maxima at the zone-boundary point k = (0, 0.5, 0) (one valley). Here k is in the reciprocal axes of the conventional cell. Valleys with a barrier of under 15 meV between them count as one.", "If the real crystal has a gap, even HSE06 may leave it too narrow or closed, since the structure was relaxed without one, which can move the bonds that set it.", "The undoped crystal's own electrons and holes change the coefficient by 10 μV/K or more up to 10¹⁸ per cm³ at 900 K, and the second set's often at heavier doping and lower temperature too. Those values hang on the gap, and on giving electrons and holes the same relaxation time.", "The undoped values hang on the gap, and the coefficient above all on the assumption that electrons and holes have the same relaxation time. At 600 K they hold only for a perfect crystal, since a real one's defects can outnumber so few carriers. At 300 K the gap is too wide for the sums to give them.", "The values without an axis are for grains of all orientations side by side. It can conduct under 5% as well along b as it does at best, so the coefficient there is of little use, and a few carriers of the other sign can set it.", "The remaining notes are on the crystal's structure and ground state.", "The crystal lies 82 meV per atom above another structure of this formula, a measured one (COD 9009886) in space group I-42d."]}, "run_times": {"this_property": ["r²SCAN+SOC single point with band energies, 7 runs (8 atoms, 320 k-points): from 10 s (bands at 25 k-points) to 40 s (bands at 71 k-points) on 16 vCPUs, summing to 3.1 min.", "Gaussian-process model of a hybrid's correction to the bands, 3 runs: 1 s each on 4 vCPUs (AMD EPYC), summing to 3 s.", "HSE06+SOC single point with band energies, 2 runs (8 atoms, 32 k-points, light settings): 51 s (bands at 16 k-points) and 4.5 min (bands at 20 k-points) on 16 vCPUs.", "BoltzTraP2, band interpolation and Boltzmann transport (8 atoms, 12 bands, 209 irreducible k-points): 13 s on 4 vCPUs (AMD EPYC).", "BoltzTraP2, band interpolation and search for valleys (8 atoms, 12 bands, 209 irreducible k-points): 8 s on 4 vCPUs (AMD EPYC).", "Together these used 2.3 vCPU-hours."]}}